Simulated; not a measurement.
{"material": "P-6m2 MoC(11-20) on Fm-3m Ni(111)", "family": "joints between two conductors", "design": {"substrate": "Ni", "film": "MoC", "fit": 1}, "method": "One abrupt interface between two stoichiometric slabs in vacuum, at 0 K, with the film strained to the substrate. Indices are on the axes of each space group's standard setting. Each crystal was relaxed beforehand in r²SCAN+rVV10 in VASP. The learned potential PET-MAD ranked its faces and endings, and with D3 chose the arrangement, and but for magnetic metals and some other magnets set the film's thinning and inner displacements and each slab's far face, which DFT holds as they are. r²SCAN+rVV10 in our DFT code (PAW, 480 eV, dipole correction) relaxed up to 6 Å on each side of the interface, and the same atoms of each slab alone, for up to three pairs of endings. The values are those of the pair with the highest work of separation less the cost of its two cuts, which is the potential's less what the bare slabs gain in DFT.", "check_against_measurements": {"summary": "The works were compared with published values for 30 pairs. The 6 pairs of solid elements, whose values rest on estimated surface energies, were 0.27 J/m² off (root mean square), but the 24 of a metal on a carbide, nitride or boride, mostly measured as liquid drops and then raised by 28% (the median by which the solid metals' calculated surface energies exceed their liquids' measured surface tensions), were 1.3 J/m² too high on average, and their differences hardly beat predicting none (1.15 against 1.26 J/m²). The work functions of 41 faces, nearly all of elements, were 0.31 eV off, and 0.11 eV too low on average. Works between other compounds, and the distance, are unchecked. About a fifth of the library was added after this comparison: most of its magnets, ordered alloys and semimetals, every crystal of over 24 atoms, and those with Pr, Nd or a noble gas.", "properties": {"work of separation": {"bar": "missed, with an error in a change of 1.18 J/m², against a bar of 0.45 and 1.44 for predicting no change", "least_change_taken_as_resolved": "1.45 J/m²"}, "contact potential": {"bar": "missed, with an error in a change of 0.41 eV, against a bar of 0.30 and 0.82 for predicting no change", "least_change_taken_as_resolved": "0.45 eV"}}}, "warnings": ["Nothing tests how far the two crystals would react in time, or whether this interface could be grown. Other faces, endings or oxygen contents can give very different values."], "substrate": {"formula": "Ni", "space_group": "Fm-3m", "lattice_lengths_A": [3.469, 3.469, 3.469], "face": "(111)", "cells_in_the_ending": 1, "outer_planes_before_relaxing": "Ni, Ni at 2.0 Å", "bare_work_function_eV": 4.96}, "film": {"formula": "MoC", "space_group": "P-6m2", "lattice_lengths_A": [2.909, 2.909, 2.82], "face": "(11-20)", "cells_in_the_ending": 1, "outer_planes_before_relaxing": "MoC, MoC at 1.5 Å, MoC at 2.9 Å", "on_the_relaxed_bare_face": "each element's outermost atom lies at a depth of 0.0 Å for Mo and 0.1 Å for C", "note": "The lattice lengths are the unstrained crystal's, and the bare levels the strained film's.", "bare_work_function_eV": 4.27}, "fit": "3 cells of MoC(11-20) on 8 of Ni(111), with [1-100] along [10-1], in 41.7 Å² and 96 atoms; the film is strained by +0.4% and −2.6% in the plane and +0.7% along its normal", "values": {"work_of_separation_J_per_m2": 4.31, "shortest_distance_across_A": 1.89, "contact_potential_eV": -0.69}, "standard_errors": {}, "definitions": {"work_of_separation_J_per_m2": "The energy to part the interface into two relaxed slabs, with the film still strained.", "shortest_distance_across_A": "The shortest distance between an atom of the substrate and one of the film.", "contact_potential_eV": "The film's work function less the substrate's, on the bare faces that join."}, "search": ["the learned potential PET-MAD, with D3's dispersion, relaxed 32 placings, and has a work of separation of 4.41 J/m² for this one", "MoC ends, before relaxing and in one cell of its face, in MoC, MoC at 1.5 Å, MoC at 2.9 Å", "in the search, ferromagnetic Ni kept its bulk's structure throughout"], "other_endings": [], "bonding": "shortest distance across 1.89 Å (C–Ni, the film's atom first); contacts within 1.17 times their covalent radii and 0.7 Å of both atoms' shortest: C–Ni 14.4 per nm² at 1.89–2.33 Å, Mo–Ni 21.6 per nm² at 2.30–2.77 Å", "structure": {"cell_A": [[4.906, 0.0, 0.0], [0.0, 8.497, 0.0], [0.0, 0.0, 35.84]], "symbols": "Ni Ni Ni Ni Ni Ni Ni Ni Ni Ni Ni Ni Ni Ni Ni Ni Ni Ni Ni Ni Ni Ni Ni Ni Ni Ni Ni Ni Ni Ni Ni Ni Ni Ni Ni Ni Ni Ni Ni Ni Ni Ni Ni Ni Ni Ni Ni Ni Mo C Mo C Mo C Mo C Mo C Mo C Mo C Mo C Mo C Mo C Mo C Mo C Mo C Mo C Mo C Mo C Mo C Mo C Mo C Mo C Mo C Mo C Mo C Mo C", "substrate_atoms": 48, "positions_from_the_learned_potential_A": [[1.23, 0.71, 6.88], [0.0, 1.42, 8.88], [0.0, 0.0, 10.89], [1.23, 0.71, 12.89], [0.0, 1.42, 14.89], [0.0, 0.0, 16.89], [3.68, 0.71, 6.88], [2.45, 1.42, 8.88], [2.45, -0.0, 10.89], [3.68, 0.71, 12.89], [2.45, 1.42, 14.89], [2.45, -0.0, 16.89], [2.45, 2.83, 6.88], [1.23, 3.54, 8.88], [1.23, 2.12, 10.89], [2.45, 2.83, 12.89], [1.23, 3.54, 14.89], [1.23, 2.12, 16.89], [1.23, 4.96, 6.88], [0.0, 5.66, 8.88], [0.0, 4.25, 10.89], [1.23, 4.96, 12.89], [0.0, 5.66, 14.89], [0.0, 4.25, 16.89], [0.0, 2.83, 6.88], [3.68, 3.54, 8.88], [3.68, 2.12, 10.89], [0.0, 2.83, 12.89], [3.68, 3.54, 14.89], [3.68, 2.12, 16.89], [3.68, 4.96, 6.88], [2.45, 5.66, 8.88], [2.45, 4.25, 10.89], [3.68, 4.96, 12.89], [2.45, 5.66, 14.89], [2.45, 4.25, 16.89], [2.45, 7.08, 6.88], [1.23, 7.79, 8.88], [1.23, 6.37, 10.89], [2.45, 7.08, 12.89], [1.23, 7.79, 14.89], [1.23, 6.37, 16.89], [0.0, 7.08, 6.88], [3.68, 7.79, 8.88], [3.68, 6.37, 10.89], [0.0, 7.08, 12.89], [3.68, 7.79, 14.89], [3.68, 6.37, 16.89], [0.27, 2.84, 28.96], [3.74, 4.25, 28.85], [2.8, 2.84, 27.59], [1.17, 4.25, 27.59], [0.33, 2.84, 26.12], [3.59, 4.25, 26.12], [2.78, 2.84, 24.67], [1.14, 4.25, 24.67], [0.33, 2.84, 23.18], [3.59, 4.25, 23.21], [2.78, 2.84, 21.76], [1.12, 4.25, 21.71], [0.32, 2.85, 20.24], [3.59, 4.25, 20.29], [2.72, 2.84, 18.9], [1.15, 4.25, 18.75], [0.27, 5.67, 28.96], [3.74, 7.08, 28.85], [2.8, 5.67, 27.59], [1.17, 7.08, 27.59], [0.33, 5.67, 26.12], [3.59, 7.08, 26.12], [2.78, 5.67, 24.67], [1.14, 7.08, 24.67], [0.33, 5.67, 23.18], [3.59, 7.08, 23.21], [2.78, 5.67, 21.76], [1.13, 7.08, 21.73], [0.32, 5.66, 20.24], [3.63, 7.07, 20.32], [2.72, 5.67, 18.9], [1.2, 7.06, 18.87], [0.27, 0.01, 28.96], [3.74, 1.41, 28.85], [2.8, 0.0, 27.59], [1.17, 1.42, 27.59], [0.33, 0.0, 26.12], [3.59, 1.42, 26.12], [2.78, 0.01, 24.67], [1.14, 1.42, 24.67], [0.33, 0.0, 23.19], [3.6, 1.42, 23.21], [2.79, 0.0, 21.78], [1.13, 1.42, 21.73], [0.34, 0.0, 20.25], [3.63, 1.43, 20.31], [2.78, 0.0, 18.98], [1.2, 1.43, 18.87]], "relaxed_positions_A": [[1.23, 0.71, 6.88], [0.0, 1.42, 8.88], [0.0, 0.0, 10.89], [1.23, 0.71, 12.87], [0.02, 1.38, 14.9], [0.13, 0.02, 17.48], [3.68, 0.71, 6.88], [2.45, 1.42, 8.88], [2.45, 0.0, 10.89], [3.69, 0.72, 12.86], [2.45, 1.46, 14.8], [2.51, 0.01, 16.58], [2.45, 2.83, 6.88], [1.23, 3.54, 8.88], [1.23, 2.12, 10.89], [2.45, 2.85, 12.88], [1.2, 3.53, 14.93], [1.2, 2.1, 16.97], [1.23, 4.96, 6.88], [0.0, 5.66, 8.88], [0.0, 4.25, 10.89], [1.22, 4.95, 12.9], [0.01, 5.63, 14.94], [-0.05, 4.27, 17.41], [0.0, 2.83, 6.88], [3.68, 3.54, 8.88], [3.68, 2.12, 10.89], [-0.0, 2.83, 12.9], [3.7, 3.55, 14.92], [3.69, 2.06, 16.82], [3.68, 4.96, 6.88], [2.45, 5.66, 8.88], [2.45, 4.25, 10.89], [3.68, 4.95, 12.9], [2.45, 5.68, 14.88], [2.43, 4.25, 16.82], [2.45, 7.08, 6.88], [1.23, 7.79, 8.88], [1.23, 6.37, 10.89], [2.45, 7.07, 12.87], [1.18, 7.76, 14.85], [1.2, 6.43, 16.98], [0.0, 7.08, 6.88], [3.68, 7.79, 8.88], [3.68, 6.37, 10.89], [0.0, 7.06, 12.87], [3.71, 7.78, 14.78], [3.71, 6.49, 16.82], [0.26, 2.83, 28.94], [3.73, 4.24, 28.83], [2.79, 2.83, 27.58], [1.15, 4.24, 27.58], [0.32, 2.83, 26.11], [3.58, 4.25, 26.1], [2.77, 2.83, 24.66], [1.13, 4.25, 24.65], [0.32, 2.83, 23.18], [3.58, 4.25, 23.2], [2.77, 2.83, 21.75], [1.12, 4.25, 21.72], [0.32, 2.83, 20.24], [3.59, 4.25, 20.31], [2.76, 2.84, 18.9], [1.22, 4.25, 18.81], [0.26, 5.67, 28.94], [3.73, 7.07, 28.83], [2.79, 5.67, 27.58], [1.15, 7.08, 27.58], [0.32, 5.67, 26.11], [3.58, 7.08, 26.1], [2.77, 5.67, 24.66], [1.13, 7.08, 24.65], [0.32, 5.67, 23.18], [3.58, 7.08, 23.2], [2.77, 5.66, 21.75], [1.12, 7.08, 21.72], [0.33, 5.66, 20.24], [3.59, 7.08, 20.3], [2.77, 5.66, 18.9], [1.2, 7.1, 18.85], [0.26, 0.0, 28.94], [3.73, 1.41, 28.83], [2.79, 0.0, 27.58], [1.15, 1.41, 27.58], [0.32, 0.0, 26.11], [3.58, 1.41, 26.1], [2.77, 0.0, 24.66], [1.13, 1.42, 24.65], [0.32, 0.0, 23.19], [3.58, 1.42, 23.2], [2.77, 0.0, 21.75], [1.12, 1.42, 21.72], [0.32, 0.0, 20.24], [3.59, 1.41, 20.29], [2.78, -0.0, 18.87], [1.19, 1.4, 18.84]], "largest_force_eV_per_A": 0.05}, "run_times": ["structure search with the learned potential PET-MAD and D3 (96 atoms): 117 s on 16 vCPUs (AMD EPYC).", "r²SCAN+rVV10 relaxation of a slab in our DFT code, 3 runs (48 to 96 atoms): 60 to 2,631 s each on 16 vCPUs (AMD EPYC, Intel Xeon).", "r²SCAN+rVV10 single point of a slab in our DFT code (96 atoms): 421 s on 60 vCPUs (Intel Xeon).", "r²SCAN+rVV10 single point of a slab in our DFT code, 2 runs (48 atoms): 34 to 56 s each on 16 vCPUs (AMD EPYC, Intel Xeon)."]}